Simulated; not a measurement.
{"step": "CO2* → CO* + O*", "face": "TiN(100)", "about": "Part of a network of reactions for the thermal atomic layer deposition of TiN on itself. The slab was cut from the crystal at rev-vdW-DF2's lattice (a = 4.230 Å), and is 6.4 Å thick, with its lowest 50% of atoms held and N and Ti outermost. In rev-vdW-DF2 it had the lowest surface energy of 6 endings with the film's own formula, of 6 low-index faces that aren't polar, each in its smallest cell. In rev-vdW-DF2's tests of this slab with Cl, CO and an adatom, a finer k-mesh than the energies' moved an energy of adsorption by up to 0.03 eV (1.4%), a wider cell (where the site was the same) by 0.010 eV (0.5%), and more held layers by 0.12 eV (6.2%), where the percentages are of those energies' mean size. Its low work function can bring the program's warning of density in the vacuum, but 7.5 Å more vacuum moved the energies of NH₃, NH₂ and Br by under 0.001 eV (0.1% of their binding). Vibrations are taken on a rigid slab, so by the reduced mass the stretch of a bond to one of its N, other than H's, can be a quarter or more too low.", "method": "Plane-wave PAW DFT in our DFT code. rev-vdW-DF2 made the structures and vibrations, from starts that learned potentials proposed, and r²SCAN+rVV10, optB88-vdW and RPBE are single points on those structures. optB88-vdW is close kin to rev-vdW-DF2, so their agreement shows little, and RPBE has no dispersion, so it binds large fragments too weakly. A star marks what is adsorbed. Each fragment is alone in its cell on a clean face, where a film that grows is crowded and rough. Energies are electronic, with no zero-point energy unless they say so. The slab is Ti48N48, with its lowest 48 atoms held, in a cell of 1.07 nm² by 22.5 Å, with a dipole correction. Its k-mesh is 2×2 shifted for structures and 3×3 for energies, which are extrapolated from a Gaussian smearing of 0.2 eV. Each energy had a search for lower electronic states. rev-vdW-DF2's also tested for a magnet, and the other methods have spin only where it found one. Wavenumbers are with the slab held still, so by the reduced mass the stretch of a bond to one of its atoms is too low, by up to about half where that atom is much the lighter. Reactants and products are each at their lowest found, and apart, from runs that aren't among those timed here. Free molecules and solids were relaxed in rev-vdW-DF2 too, in cells and meshes of their own, and each method has one cutoff for them and the slab. Atoms count as bonded within 1.22 times the sum of their covalent radii plus 0.1 Å, and hollows of different stacking aren't told apart.", "search": "The learned potential PET-MAD began 18 scans and 40 guesses with the bonds half made, and refined the lowest, which it also tried at 24 other places. Another learned potential climbed from 32 copies of the lowest tops. DFT tried 2 of the lowest paths, and a lower one may exist. Moves between sites and conformers are taken to be faster than the step. One calculator jumped between all these structures, which is the likely cause of any warning on its trajectory's energy.", "known_errors": ["Against 15 barriers of small molecules on Ru, Rh, Ir and NiAl, derived from measurements (three are those of functionals that match molecular beams, one of them RPBE), the mean absolute error was 0.41 eV (46% of the mean size) in rev-vdW-DF2, 0.50 (55%) in r²SCAN+rVV10, 0.35 (39%) in optB88-vdW and 0.16 (18%) in RPBE. On average rev-vdW-DF2 put the 7 from the gas 0.56 eV (77%) too low, the 5 splittings on the surface 0.29 eV (31%) too low and the 3 recombinations 0.28 eV (22%) too high. In rev-vdW-DF2, 29 differences between them of over 0.2 eV (0.87 on average) were 58% off, and 86% had the right sign. So rev-vdW-DF2 missed our pass mark (0.2 eV and 25%, with differences under 50% off and 85% right in sign). RPBE met it. Trends between faces are barely tested. No measured case had a halogen, a precursor or a large ligand, or was on Mo or a silicide.", "A random 162 steps were searched again on PET-MAD alone, about three times as hard and from another seed. In rev-vdW-DF2 its top was over 0.1 eV lower (about 14% of a typical barrier) in 24, and that much higher in 11. Only 10 of the lower ones were converged saddles that lead to the products, and those were at most 0.5 eV lower.", "As a test of the program alone, VASP made r²SCAN+rVV10 single points on the same structures for 1099 steps of smaller fragments without spin. Its barriers differed from our DFT code's by a mean 0.004 eV (0.6% of their mean size), and by at most 0.03."], "outcome": "The top is a saddle that was converged on DFT's forces, with a negative curvature along its mode. DFT relaxations from its two sides gave the structures before and after it. Those could stop at 0.05 eV/Å, so either may be a shelf and no true minimum.", "top_above_the_reactants_eV": {"rev-vdW-DF2": 0.63, "r²SCAN+rVV10": 0.62, "optB88-vdW": 0.47, "RPBE": 0.3, "range": "0.33 eV, 65% of their mean size (0.16 eV without RPBE)"}, "top_above_the_free_molecule_eV": {"rev-vdW-DF2": -0.25, "r²SCAN+rVV10": -0.53, "optB88-vdW": -0.44, "RPBE": 0.26, "range": "0.79 eV, 214% of their mean size (0.28 eV without RPBE)", "signs": "differ, but only by RPBE's"}, "reaction_energy_eV": {"rev-vdW-DF2": 0.19, "r²SCAN+rVV10": 0.15, "optB88-vdW": -0.04, "RPBE": -0.31, "range": "0.50 eV, 290% of their mean size (0.23 eV without RPBE)", "signs": "differ"}, "rates": {"about": "By transition-state theory, at kT/h over the highest in free energy of the top and the two sides, with no tunnelling, diffusion or count of equivalent paths. Where two fragments meet, a constant is per site, and is to be multiplied by both coverages. The adsorbate's atoms vibrate harmonically on a rigid slab, with imaginary modes and those under 50 cm⁻¹ raised to that, which understates the entropy of what is loosely bound.", "°C": [200, 300, 400], "forward": {"rev-vdW-DF2_zero_point_change_to_the_top_eV": -0.1, "rev-vdW-DF2_prefactor_over_the_top_at_300_°C_per_s": "6.3e+13", "log10_rate_constant_per_s": {"rev-vdW-DF2": [7.9, 9.1, 9.9], "r²SCAN+rVV10": [8.1, 9.2, 10.0], "optB88-vdW": [9.7, 10.5, 11.1], "RPBE": [11.5, 12.0, 12.3], "range": [3.6, 2.9, 2.4], "range_without_RPBE": [1.8, 1.4, 1.2]}}, "backward": {"rev-vdW-DF2_zero_point_change_to_the_top_eV": -0.01, "rev-vdW-DF2_prefactor_over_the_top_at_300_°C_per_s": "1.3e+12", "log10_rate_constant_per_s": {"rev-vdW-DF2": [7.5, 8.3, 8.9], "r²SCAN+rVV10": [7.2, 8.1, 8.7], "optB88-vdW": [6.8, 7.7, 8.4], "RPBE": [5.7, 6.8, 7.6], "range": [1.8, 1.5, 1.3], "range_without_RPBE": [0.7, 0.6, 0.5]}}, "from_the_gas": {"about": "Of an ideal gas that is trapped at every collision, and then either leaves or takes this step, on 15 sites a nm².", "collisions_per_site_and_s_at_10_Pa": [12000.0, 11000.0, 10000.0], "log10_chance_per_collision": {"rev-vdW-DF2": [-0.2, -0.5, -0.7], "r²SCAN+rVV10": [0.0, 0.0, 0.0], "optB88-vdW": [0.0, 0.0, -0.1], "RPBE": [-5.3, -4.8, -4.4], "range": [5.3, 4.8, 4.4], "range_without_RPBE": [0.2, 0.5, 0.7]}}}, "in_rev-vdW-DF2": {"apart": {"CO2*": "O to 1 Ti (×2); C to 1 N and 2 Ti", "CO*": "C to 1 Ti", "O*": "O to 1 Ti"}, "along_the_path": {"before": {"eV_against_the_top_on_the_structures_mesh": -0.13, "parting_O1–C2_Å": 1.35, "bonded": "O to 1 Ti; C to 1 Ti"}, "top": {"eV_against_the_top_on_the_structures_mesh": 0.0, "parting_O1–C2_Å": 1.69, "bonded": "O to 1 Ti; C to 1 Ti"}, "after": {"eV_against_the_top_on_the_structures_mesh": -0.44, "parting_O1–C2_Å": 3.0, "bonded": "O to 1 Ti; C to 1 Ti"}}, "at_the_top": {"bonds_to_the_slab_Å": {"O1–Ti(s)": [1.77], "C2–Ti(s)": [2.29]}, "own_bonds_Å": {"O1–C2": 1.69, "C2–O3": 1.18}, "bader_charge_e": -1.07, "bader_charges_e": {"O1": -0.91, "C2": 0.98, "O3": -1.15}, "work_function_eV": {"clean": 3.17, "with_it": 4.42}, "d_band_centre_of_the_bonded_atoms_when_clean_eV": 0.79, "largest_move_of_a_slab_atom_Å": 0.43, "wavenumbers_cm-1": "274i 37 154 197 234 402 422 730 1835", "structure_Å": "O1 0.00 0.00 1.97; C2 -0.95 -1.38 2.15; O3 -1.19 -1.64 3.27; Ti(s) 0.29 0.44 0.28; Ti(s) -1.35 -2.03 -0.01"}}, "notes": ["No barrier was sought between the gas and its adsorbed state."], "run_times": ["a search for a fragment's poses with the learned potential PET-MAD (99 atoms): 552 s on 16 vCPUs (Intel Xeon).", "a search for a step's saddles with the learned potential PET-MAD (99 atoms): 1,401 s on 16 vCPUs (Intel Xeon).", "rev-vdW-DF2 search for a saddle and its ends in our DFT code, with the learned potential PET-MAD choosing the steps, 2 runs (99 atoms): 280 to 597 s each on 16 vCPUs (AMD EPYC, Intel Xeon).", "rev-vdW-DF2 relaxation of a slab in our DFT code (96 atoms): 72 s on 16 vCPUs (Intel Xeon).", "rev-vdW-DF2 single point on a slab in our DFT code, with a search for lower electronic states, 3 runs (96 to 99 atoms): 50 to 317 s each on 16 vCPUs (AMD EPYC, Intel Xeon).", "r²SCAN+rVV10 single point on a slab in our DFT code, with a search for lower electronic states, 2 runs (96 to 99 atoms): 131 to 159 s each on 16 vCPUs (AMD EPYC, Intel Xeon).", "optB88-vdW single point on a slab in our DFT code, with a search for lower electronic states, 2 runs (96 to 99 atoms): 61 to 105 s each on 16 vCPUs (AMD EPYC, Intel Xeon).", "RPBE single point on a slab in our DFT code, with a search for lower electronic states, 2 runs (96 to 99 atoms): 36 to 47 s each on 16 vCPUs (AMD EPYC, Intel Xeon).", "searches for saddles and their ends with a learned potential, and not DFT (99 atoms): 31 s on one shared H100.", "rev-vdW-DF2 force constants of an adsorbate by finite differences in our DFT code (99 atoms): 437 s on 16 vCPUs (Intel Xeon)."]}